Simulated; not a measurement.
{"material": "amorphous SiO₂/largely crystalline HfO₂ with an oxide layer of 75% Sr and 25% Ba", "family": "dipole layers between amorphous silica and largely crystalline hafnia", "design": {"dopant": "Ba", "codopant": "Sr", "share": 75}, "added_cations_1e14_per_cm2": {"Ba": 1.81, "Sr": 5.44}, "method": "Learned potentials made this structure. NEP89 quenched the two films, and PET-MAD relaxed them, and then, with every mass set to 25 u, melted the middle of the stack at 5000 K, held it at 3200 K for 4.5 ps, cooled it to 1400 K in 9 ps and then to 100 K, and relaxed it. r²SCAN at 500 eV (PAW, Γ point, dipole correction) then relaxed it for up to 12 steps, towards 0.12 eV/Å. Atoms tagged 0 stayed where the potentials put them, and those tagged 2 moved as one body. The undoped stacks' and crystalline oxides' values were calculated beforehand in the DFT code, with the same PAW files. A threshold shift is the vacuum step of a blank, which is the same stack with a layer of HfO₂, less this stack's.", "check_against_measurements": "This method missed its check: for six elements, differences between mean shifts were 0.32 V off, where 0.25 was allowed and predicting no change gives 0.44. That supports a large change's direction, and not its size. The other quantities are unchecked. No measured shift was compared for Ba. Measured with Sr alone, in other stacks: the most negative of five caps of unknown dose (Kirsch et al., Applied Physics Letters, 2008), whose shifts were 0.25 to 0.6 V in size (Sivasubramani et al., VLSI Symposium 2007).", "limits": "There is no silicon channel, gate metal or fixed charge, and the layer was put at the interface by hand. The potentials have no explicit long-range electrostatics. PET-MAD's energies favour large dipoles more than r²SCAN's do, so it probably exaggerates differences between layers. The slab's free faces can set its gap. The melt's height is fixed by an assumed volume for each oxide, which the added thickness mostly repeats.", "note": "This is one small glass. Its step scatters from glass to glass by 0.6 to 1.2 V, depending on the layer, so only the mean of many is a prediction. A state's shares are as the DFT code divides it among the atoms, and another division would give other shares.", "zero_of_the_shifts": "The blank only adds HfO₂ to HfO₂, which should shift nothing, yet its vacuum step lies 0.26 ± 0.05 V from that of the stack with no layer, for an unknown cause. So the zero of these shifts is unsure by about that much, and those from the blank were mostly more negative than the measured ones.", "threshold_shift_of_all_cells_V": {"mean": -1.08, "standard_error": 0.088, "cells": 127, "mean_from_the_stack_with_no_layer": -0.823}, "r2SCAN": {"vacuum_step_hafnia_less_silica_eV": -0.312, "slab_gap_eV": 4.157, "highest_filled_state_shares": {"O": 0.95, "Si": 0.0, "Hf": 0.05, "Ba": 0.0, "Sr": 0.0}, "lowest_empty_state_shares": {"O": 0.69, "Si": 0.12, "Hf": 0.05, "Ba": 0.04, "Sr": 0.11}, "threshold_shift_V": -0.978, "largest_force_left_eV_per_angstrom": 0.046, "dopants": {"Ba": {"effective_coordination_number": 7.2, "oxygen_bond_angstrom": 2.771, "share_of_its_oxygens_on_Si": 0.29, "share_of_its_oxygens_on_Hf": 0.79}, "Sr": {"effective_coordination_number": 5.82, "oxygen_bond_angstrom": 2.574, "share_of_its_oxygens_on_Si": 0.43, "share_of_its_oxygens_on_Hf": 0.67}}, "Si_O_Si_bridges": 43, "oxygens_on_one_Si": 10, "O_O_bonds": 0}, "structure_from_the_learned_potentials": {"cell_angstrom": [10.5, 10.5, 29.0], "elements": "O Si O Si O O O Si Si Si Si O O O O O O O Si O O O O O O O O Si Si O O O Si Si Si Si O O O O O Si O Si Si O O Si O O O Si Si Si O O Si O O O O O O O O O O Si Si O O Si O O O Hf Hf O O O O Hf Hf O O Hf O O O Hf Hf O Hf O O O O O O Hf Hf Hf O Hf Hf O O O O O O O O O Hf Hf Hf O O O O Hf Hf O O O Hf O O Hf O Hf Hf O Hf O O O O Hf O O O O Ba Ba Sr O Sr Sr O O O Sr O O Sr Sr O O", "tags": "0001110010001000011100110010001011000011000011100001111111001111101111101221112211222212211111211122221112111111111222212222221111212121221222221111111111111111", "positions_angstrom": [[5.39, 8.342, 5.677], [2.246, 3.444, 5.761], [2.34, 6.485, 7.745], [3.585, 8.817, 10.871], [9.138, 5.218, 10.602], [6.601, 9.515, 13.521], [1.194, 2.421, 5.044], [0.856, 8.887, 6.26], [7.68, 4.687, 9.986], [4.861, 2.137, 6.376], [2.404, 6.354, 6.116], [0.125, 1.775, 7.369], [8.862, 0.212, 12.544], [1.341, 10.381, 5.822], [5.27, 7.155, 7.993], [6.27, 3.005, 6.388], [5.158, 4.375, 8.236], [3.368, 3.896, 9.984], [2.021, 1.074, 10.822], [4.559, 2.769, 14.739], [3.773, 2.955, 5.469], [7.704, 4.504, 8.271], [0.306, 8.923, 12.795], [5.625, 5.054, 13.959], [3.962, 6.274, 5.747], [1.108, 8.76, 7.857], [2.497, 8.058, 9.943], [6.443, 4.4, 7.24], [5.823, 9.786, 6.291], [7.312, 9.922, 5.702], [7.401, 0.498, 10.0], [1.628, 7.661, 5.521], [4.245, 4.295, 14.234], [6.807, 1.835, 10.698], [0.986, 2.712, 8.349], [5.941, 8.342, 8.848], [6.418, 5.698, 6.248], [5.719, 9.681, 7.92], [3.18, 10.442, 10.822], [1.732, 1.74, 9.398], [4.353, 1.982, 7.927], [0.433, 1.247, 5.865], [5.031, 0.62, 5.817], [8.786, 10.09, 6.255], [10.068, 9.974, 11.785], [5.082, 8.562, 10.217], [3.74, 8.4, 12.387], [1.553, 7.498, 8.759], [9.752, 8.802, 5.992], [9.444, 0.815, 5.403], [1.853, 4.984, 5.426], [2.668, 3.856, 11.446], [0.138, 5.1, 10.075], [0.957, 9.454, 14.276], [0.633, 0.616, 11.436], [2.552, 2.262, 11.818], [7.431, 0.384, 13.251], [5.349, 2.312, 10.198], [0.121, 3.906, 8.996], [8.699, 10.322, 7.87], [7.504, 8.384, 9.243], [6.568, 5.589, 10.641], [3.331, 4.474, 12.787], [0.457, 6.568, 9.485], [9.523, 9.424, 10.359], [2.088, 3.343, 7.36], [1.226, 4.674, 11.274], [8.303, 9.814, 9.346], [4.519, 3.15, 9.073], [7.763, 3.107, 10.54], [6.562, 1.413, 12.274], [5.295, 6.881, 6.391], [3.62, 7.919, 19.29], [7.728, 0.592, 23.952], [7.399, 9.342, 22.139], [4.89, 9.395, 19.748], [6.703, 3.498, 18.515], [6.04, 9.398, 18.089], [10.168, 0.597, 23.902], [4.871, 9.348, 21.943], [1.959, 0.188, 14.162], [3.2, 4.559, 17.345], [1.037, 4.092, 22.428], [2.476, 4.091, 23.954], [4.918, 7.596, 23.901], [8.873, 5.842, 23.528], [0.85, 3.796, 20.338], [7.727, 4.092, 23.956], [2.15, 2.342, 22.14], [10.054, 2.196, 19.72], [4.56, 6.154, 19.79], [10.311, 2.836, 17.855], [4.347, 1.481, 17.035], [8.02, 2.35, 19.419], [2.477, 0.591, 23.954], [4.728, 3.257, 18.072], [9.642, 6.672, 16.216], [1.086, 0.782, 20.269], [7.4, 2.343, 22.141], [3.622, 5.841, 23.529], [3.623, 9.34, 23.528], [6.287, 4.093, 22.429], [4.695, 5.929, 17.767], [0.805, 5.667, 19.577], [7.49, 0.332, 18.616], [2.149, 9.342, 22.14], [2.637, 2.573, 16.978], [7.683, 4.413, 17.058], [1.433, 8.139, 15.125], [2.939, 4.962, 19.464], [6.482, 1.604, 17.37], [6.072, 4.597, 20.044], [9.391, 0.28, 19.244], [1.183, 9.332, 17.743], [9.785, 4.7, 17.004], [1.036, 0.592, 22.428], [8.873, 2.342, 23.53], [10.168, 4.097, 23.898], [10.122, 2.349, 21.944], [6.007, 7.631, 20.28], [7.728, 7.592, 23.953], [1.037, 7.592, 22.426], [8.873, 9.342, 23.528], [2.477, 7.59, 23.952], [10.121, 9.351, 21.942], [10.121, 5.851, 21.943], [0.374, 9.337, 19.574], [3.893, 0.434, 18.655], [9.519, 8.248, 18.639], [6.536, 9.663, 15.715], [2.15, 5.841, 22.139], [10.093, 8.58, 16.702], [6.287, 7.592, 22.428], [10.193, 9.98, 15.174], [6.286, 0.591, 22.427], [1.042, 7.541, 20.321], [7.4, 5.841, 22.142], [10.168, 7.597, 23.899], [9.499, 5.372, 18.934], [3.622, 2.341, 23.53], [4.872, 2.348, 21.945], [4.917, 4.096, 23.901], [4.918, 0.594, 23.9], [4.871, 5.851, 21.944], [7.336, 7.017, 17.948], [0.872, 5.877, 14.05], [7.263, 3.431, 14.826], [5.97, 7.871, 15.698], [3.156, 2.413, 19.974], [4.143, 0.555, 13.376], [8.231, 9.627, 16.865], [7.476, 1.04, 14.705], [3.233, 5.037, 15.324], [3.556, 8.211, 16.724], [1.296, 5.372, 17.534], [6.32, 0.361, 20.266], [5.849, 7.061, 12.575], [0.609, 1.739, 15.779], [9.989, 3.898, 15.171], [4.641, 10.446, 15.756]]}, "structure_after_r2SCAN": {"cell_angstrom": [10.5, 10.5, 29.0], "elements": "O Si O Si O O O Si Si Si Si O O O O O O O Si O O O O O O O O Si Si O O O Si Si Si Si O O O O O Si O Si Si O O Si O O O Si Si Si O O Si O O O O O O O O O O Si Si O O Si O O O Hf Hf O O O O Hf Hf O O Hf O O O Hf Hf O Hf O O O O O O Hf Hf Hf O Hf Hf O O O O O O O O O Hf Hf Hf O O O O Hf Hf O O O Hf O O Hf O Hf Hf O Hf O O O O Hf O O O O Ba Ba Sr O Sr Sr O O O Sr O O Sr Sr O O", "tags": "0001110010001000011100110010001011000011000011100001111111001111101111101221112211222212211111211122221112111111111222212222221111212121221222221111111111111111", "positions_angstrom": [[5.39, 8.342, 5.677], [2.246, 3.444, 5.761], [2.34, 6.485, 7.745], [3.58, 8.794, 10.856], [9.13, 5.221, 10.598], [6.47, 9.498, 13.307], [1.194, 2.421, 5.044], [0.856, 8.887, 6.26], [7.688, 4.652, 9.984], [4.861, 2.137, 6.376], [2.404, 6.354, 6.116], [0.125, 1.775, 7.369], [8.835, 0.012, 12.434], [1.341, 10.381, 5.822], [5.27, 7.155, 7.993], [6.27, 3.005, 6.388], [5.158, 4.375, 8.236], [3.353, 3.846, 9.938], [1.977, 1.037, 10.785], [4.429, 2.646, 14.599], [3.773, 2.955, 5.469], [7.704, 4.504, 8.271], [0.357, 8.763, 12.585], [5.58, 4.921, 13.91], [3.962, 6.274, 5.747], [1.108, 8.76, 7.857], [2.502, 8.016, 9.941], [6.443, 4.4, 7.24], [5.823, 9.786, 6.291], [7.312, 9.922, 5.702], [7.401, 0.44, 9.996], [1.628, 7.661, 5.521], [4.181, 4.194, 14.132], [6.862, 1.82, 10.658], [0.986, 2.712, 8.349], [5.941, 8.342, 8.848], [6.418, 5.698, 6.248], [5.719, 9.681, 7.92], [3.144, 10.414, 10.773], [1.726, 1.713, 9.362], [4.353, 1.982, 7.927], [0.433, 1.247, 5.865], [5.031, 0.62, 5.817], [8.786, 10.09, 6.255], [10.082, 9.859, 11.675], [5.074, 8.575, 10.199], [3.721, 8.402, 12.374], [1.553, 7.498, 8.759], [9.752, 8.802, 5.992], [9.444, 0.815, 5.403], [1.853, 4.984, 5.426], [2.638, 3.817, 11.385], [0.123, 5.11, 10.056], [0.92, 9.274, 14.104], [0.58, 0.576, 11.371], [2.482, 2.233, 11.779], [7.428, 0.284, 13.147], [5.402, 2.312, 10.177], [0.121, 3.906, 8.996], [8.699, 10.322, 7.87], [7.503, 8.347, 9.209], [6.55, 5.479, 10.68], [3.337, 4.441, 12.678], [0.434, 6.572, 9.453], [9.572, 9.342, 10.233], [2.088, 3.343, 7.36], [1.22, 4.665, 11.226], [8.304, 9.771, 9.32], [4.543, 3.138, 9.07], [7.858, 3.05, 10.446], [6.664, 1.467, 12.25], [5.295, 6.881, 6.391], [3.422, 7.777, 18.96], [7.484, 0.464, 23.659], [7.155, 9.214, 21.846], [4.675, 9.246, 19.448], [6.472, 3.348, 18.224], [5.848, 9.241, 17.776], [9.924, 0.469, 23.608], [4.627, 9.22, 21.65], [1.887, 0.036, 14.037], [2.991, 4.405, 17.132], [0.793, 3.964, 22.135], [2.232, 3.962, 23.661], [4.674, 7.468, 23.608], [8.629, 5.714, 23.235], [0.622, 3.663, 20.045], [7.483, 3.964, 23.663], [1.906, 2.214, 21.847], [9.828, 2.053, 19.466], [4.36, 6.012, 19.519], [10.098, 2.674, 17.598], [4.132, 1.353, 16.757], [7.805, 2.212, 19.118], [2.233, 0.463, 23.661], [4.488, 3.094, 17.846], [9.465, 6.509, 15.93], [0.877, 0.662, 19.98], [7.156, 2.215, 21.848], [3.378, 5.713, 23.236], [3.379, 9.212, 23.235], [6.043, 3.965, 22.136], [4.54, 5.751, 17.512], [0.582, 5.544, 19.313], [7.283, 0.21, 18.378], [1.905, 9.214, 21.846], [2.417, 2.445, 16.691], [7.493, 4.248, 16.786], [1.374, 7.96, 14.948], [2.718, 4.848, 19.196], [6.252, 1.46, 17.116], [5.868, 4.449, 19.764], [9.15, 0.116, 19.066], [0.96, 9.274, 17.48], [9.586, 4.535, 16.757], [0.792, 0.464, 22.135], [8.629, 2.214, 23.236], [9.924, 3.969, 23.605], [9.878, 2.221, 21.651], [5.79, 7.5, 19.984], [7.484, 7.464, 23.66], [0.793, 7.464, 22.133], [8.629, 9.214, 23.235], [2.233, 7.462, 23.659], [9.877, 9.223, 21.649], [9.877, 5.723, 21.65], [0.173, 9.207, 19.314], [3.686, 0.286, 18.372], [9.375, 8.05, 18.378], [6.406, 9.549, 15.533], [1.906, 5.712, 21.846], [9.922, 8.412, 16.46], [6.043, 7.464, 22.135], [10.07, 9.754, 14.892], [6.042, 0.463, 22.134], [0.854, 7.414, 20.041], [7.156, 5.713, 21.849], [9.924, 7.469, 23.606], [9.279, 5.226, 18.66], [3.378, 2.213, 23.237], [4.628, 2.22, 21.652], [4.673, 3.968, 23.608], [4.674, 0.465, 23.607], [4.627, 5.722, 21.651], [7.175, 6.849, 17.719], [0.766, 5.696, 13.929], [7.227, 3.276, 14.532], [5.91, 7.738, 15.316], [2.909, 2.245, 19.695], [4.079, 0.464, 13.237], [8.102, 9.488, 16.672], [7.504, 0.862, 14.629], [3.125, 4.953, 15.15], [3.454, 8.018, 16.43], [1.078, 5.219, 17.261], [6.083, 0.221, 19.978], [5.797, 7.02, 12.713], [0.37, 1.529, 15.582], [9.799, 3.724, 14.92], [4.506, 10.287, 15.524]]}, "run_times": ["melt and quench of 2 cells with the learned potential PET-MAD, 64 runs (160 atoms): 2,636 to 7,212 s each on 4 vCPUs (AMD EPYC, Intel Xeon).", "r²SCAN relaxation, 127 runs (160 atoms): 93 to 1,221 s each on 16 vCPUs (AMD EPYC, Intel Xeon).", "HSE06 single point, 4 runs (160 atoms): 686 to 1,504 s each on 16 vCPUs (AMD EPYC, Intel Xeon)."]}